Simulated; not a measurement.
{"material": "amorphous SiO₂/largely crystalline HfO₂ with an oxide layer of 50% Dy and 50% Y", "family": "dipole layers between amorphous silica and largely crystalline hafnia", "design": {"dopant": "Dy", "codopant": "Y", "share": 50}, "added_cations_1e14_per_cm2": {"Dy": 3.63, "Y": 3.63}, "method": "Learned potentials made this structure. NEP89 quenched the two films, and PET-MAD relaxed them, and then, with every mass set to 25 u, melted the middle of the stack at 5000 K, held it at 3200 K for 4.5 ps, cooled it to 1400 K in 9 ps and then to 100 K, and relaxed it. r²SCAN in our DFT code at 500 eV (PAW, Γ point, dipole correction) then relaxed it for up to 12 steps, towards 0.12 eV/Å. Atoms tagged 0 stayed where the potentials put them, and those tagged 2 moved as one body. The undoped stacks' and crystalline oxides' values were calculated beforehand in our DFT code, with the same PAW files. A threshold shift is the vacuum step of a blank, which is the same stack with a layer of HfO₂, less this stack's. The learned potential is poor for open 4f shells, so it melted Y in place of Dy, and only the DFT relaxation tells the two apart. There Dy is trivalent, with its 4f electrons held in the core, so their levels are left out of the gap.", "check_against_measurements": "This method missed its check: for six elements, differences between mean shifts were 0.32 V off, where 0.25 was allowed and predicting no change gives 0.44. That supports a large change's direction, and not its size. The other quantities are unchecked. Measured with Dy alone, in other stacks: about −0.25 V from a 1 nm cap, of which an unknown share reached the interface (Van Elshocht et al., Journal of Vacuum Science and Technology B 27, 209, 2009). Measured with Y alone, in other stacks: −0.14 V for 0.1 nm of its oxide, and −0.22 V for 0.7 nm (Zheng et al., IEEE Transactions on Electron Devices, 2022).", "limits": "There is no silicon channel, gate metal or fixed charge, and the layer was put at the interface by hand. The potentials have no explicit long-range electrostatics. PET-MAD's energies favour large dipoles more than r²SCAN's do, so it probably exaggerates differences between layers. The slab's free faces can set its gap. The melt's height is fixed by an assumed volume for each oxide, which the added thickness mostly repeats.", "note": "This is one small glass. Its step scatters from glass to glass by 0.6 to 1.2 V, depending on the layer, so only the mean of many is a prediction. A state's shares are as our DFT code divides it among the atoms, and another division would give other shares.", "caution": "Some of these results are doubtful; see the notes after them.", "zero_of_the_shifts": "The blank only adds HfO₂ to HfO₂, which should shift nothing, yet its vacuum step lies 0.26 ± 0.05 V from that of the stack with no layer, for an unknown cause. So the zero of these shifts is unsure by about that much, and those from the blank were mostly more negative than the measured ones.", "threshold_shift_of_all_cells_V": {"mean": -0.301, "standard_error": 0.07, "cells": 128, "mean_from_the_stack_with_no_layer": -0.036}, "r2SCAN": {"vacuum_step_hafnia_less_silica_eV": -3.635, "slab_gap_eV": 2.781, "highest_filled_state_shares": {"Si": 0.04, "O": 0.94, "Hf": 0.0, "Dy": 0.02, "Y": 0.0}, "lowest_empty_state_shares": {"Si": 0.0, "O": 0.39, "Hf": 0.61, "Dy": 0.0, "Y": 0.0}, "threshold_shift_V": 1.233, "largest_force_left_eV_per_angstrom": 0.116, "dopants": {"Dy": {"effective_coordination_number": 4.55, "oxygen_bond_angstrom": 2.195, "share_of_its_oxygens_on_Si": 0.69, "share_of_its_oxygens_on_Hf": 0.31}, "Y": {"effective_coordination_number": 5.84, "oxygen_bond_angstrom": 2.272, "share_of_its_oxygens_on_Si": 0.68, "share_of_its_oxygens_on_Hf": 0.68}}, "Si_O_Si_bridges": 36, "oxygens_on_one_Si": 24, "O_O_bonds": 0}, "structure_from_the_learned_potentials": {"cell_angstrom": [10.5, 10.5, 29.0], "elements": "Si O O O O O Si Si Si O O Si O O O O Si O Si O O Si Si O O O Si O O Si O O Si Si O Si O Si O O Si Si Si O O O O O Si O O O O O O O O O Si O O O Si O Si O Si O O O Si O Hf Hf Hf O O O O O O O O O O O O Hf Hf Hf O O Hf Hf Hf O Hf Hf O Hf Hf O O O O O Hf O O O Hf Hf O Hf O O O Hf O Hf O O O O O O O O Hf O O O O O O Hf Hf Hf O Hf O O O O Dy Dy O Y Dy O Y O O O O Dy O O O O Y Y O O", "tags": "11100010111010010101100000010100011110001100100101010010101101101001010122221122211221111112112221212121112211112111221221111222221221212221112211111111111111111111", "positions_angstrom": [[0.114, 8.525, 13.816], [8.93, 5.29, 9.746], [4.205, 10.445, 10.514], [1.648, 9.165, 5.489], [3.771, 7.743, 5.111], [7.476, 1.032, 5.752], [1.323, 8.717, 16.595], [8.667, 5.42, 8.165], [2.59, 7.659, 10.918], [3.842, 0.636, 15.133], [5.833, 2.663, 12.012], [5.131, 8.196, 5.898], [10.462, 9.635, 12.63], [7.151, 5.95, 8.045], [3.136, 3.356, 7.054], [6.938, 7.452, 12.149], [9.757, 3.975, 6.143], [7.546, 0.019, 14.193], [4.71, 3.02, 7.026], [1.519, 1.963, 14.46], [1.747, 4.278, 9.322], [0.182, 9.459, 6.105], [2.316, 7.725, 5.807], [6.136, 0.165, 7.774], [9.752, 8.157, 5.768], [8.655, 4.036, 7.331], [6.038, 0.501, 6.214], [10.407, 0.24, 10.069], [9.465, 2.635, 5.338], [2.11, 4.475, 10.899], [4.958, 1.707, 6.088], [1.26, 6.576, 5.388], [10.224, 6.617, 5.953], [2.933, 1.352, 13.988], [6.385, 3.634, 14.954], [4.551, 3.617, 12.325], [1.179, 7.404, 13.539], [5.891, 5.716, 7.056], [1.317, 1.88, 8.356], [0.708, 3.971, 6.86], [3.993, 9.943, 11.995], [5.995, 5.171, 15.384], [0.189, 0.71, 8.515], [9.818, 6.382, 7.524], [6.901, 8.78, 15.9], [0.458, 9.828, 7.681], [9.933, 0.17, 5.389], [5.422, 10.109, 12.808], [9.016, 1.282, 6.105], [2.284, 6.098, 11.301], [6.062, 6.858, 5.882], [9.303, 8.304, 10.724], [9.345, 1.273, 7.726], [4.539, 5.926, 7.948], [3.454, 8.352, 12.133], [2.402, 7.455, 7.417], [9.452, 5.3, 13.636], [9.585, 5.311, 5.214], [10.462, 9.349, 10.967], [3.505, 3.673, 11.085], [4.741, 8.423, 7.469], [8.874, 0.226, 16.571], [8.798, 6.297, 14.766], [5.104, 2.772, 8.571], [7.563, 10.263, 15.815], [5.697, 9.625, 5.392], [1.774, 3.389, 7.925], [3.668, 7.608, 9.759], [5.662, 4.224, 6.456], [4.844, 8.043, 14.383], [3.788, 7.325, 8.224], [3.859, 2.641, 13.545], [4.433, 4.592, 23.449], [7.933, 9.844, 23.467], [6.182, 1.928, 22.352], [7.933, 0.812, 22.075], [1.688, 10.145, 17.304], [7.976, 7.08, 18.507], [6.184, 8.55, 23.836], [4.434, 3.339, 21.864], [7.936, 8.594, 21.882], [9.086, 7.828, 14.138], [6.649, 9.917, 19.336], [6.18, 5.739, 23.882], [6.179, 0.493, 23.888], [6.43, 4.673, 19.804], [6.154, 2.134, 20.232], [0.613, 3.987, 14.046], [4.308, 8.716, 19.728], [6.598, 8.542, 13.656], [2.701, 7.576, 20.139], [4.433, 0.812, 22.067], [9.835, 6.012, 18.468], [0.662, 3.461, 19.648], [4.432, 9.846, 23.464], [0.932, 0.813, 22.068], [0.932, 4.593, 23.455], [6.036, 6.231, 18.559], [4.435, 8.592, 21.881], [6.076, 1.056, 18.391], [7.931, 4.592, 23.453], [2.482, 10.14, 19.982], [2.682, 0.496, 23.885], [9.72, 9.807, 19.507], [7.488, 2.408, 18.073], [4.188, 5.121, 18.675], [2.684, 7.182, 22.362], [9.679, 3.3, 23.828], [1.098, 3.988, 12.087], [1.112, 2.153, 18.02], [4.619, 3.562, 19.8], [0.895, 8.796, 19.79], [9.686, 8.552, 23.838], [8.124, 8.674, 19.783], [9.626, 4.84, 20.238], [9.817, 2.92, 15.204], [7.933, 6.067, 22.069], [9.682, 1.93, 22.356], [4.667, 5.08, 12.953], [9.684, 7.183, 22.363], [2.684, 5.741, 23.882], [9.368, 4.027, 18.122], [9.908, 7.361, 20.195], [7.126, 6.206, 14.651], [2.645, 2.538, 20.141], [2.684, 3.3, 23.82], [0.928, 3.34, 21.87], [9.684, 0.495, 23.889], [2.683, 1.929, 22.351], [7.932, 3.34, 21.867], [4.647, 7.645, 17.992], [9.682, 5.74, 23.882], [0.934, 6.065, 22.068], [6.626, 5.181, 16.927], [0.933, 8.591, 21.881], [8.117, 3.426, 19.767], [0.932, 9.847, 23.463], [6.183, 7.183, 22.361], [6.181, 3.298, 23.822], [2.716, 1.059, 18.606], [6.02, 7.504, 20.242], [9.673, 2.176, 20.24], [4.434, 6.065, 22.064], [2.683, 8.553, 23.835], [5.731, 1.119, 9.58], [2.793, 5.833, 17.117], [0.461, 9.27, 15.292], [5.891, 1.598, 14.011], [3.286, 6.568, 13.814], [1.22, 5.132, 18.543], [8.192, 3.598, 16.393], [1.368, 8.613, 10.578], [9.325, 5.898, 16.236], [0.648, 7.807, 17.8], [1.843, 5.052, 15.098], [8.666, 6.448, 11.468], [2.82, 0.316, 12.75], [6.273, 0.688, 16.342], [4.389, 2.268, 18.257], [4.48, 5.647, 15.615], [4.609, 9.186, 16.207], [0.25, 1.16, 16.169], [2.623, 7.9, 16.095], [4.332, 10.241, 18.242]]}, "structure_after_r2SCAN": {"cell_angstrom": [10.5, 10.5, 29.0], "elements": "Si O O O O O Si Si Si O O Si O O O O Si O Si O O Si Si O O O Si O O Si O O Si Si O Si O Si O O Si Si Si O O O O O Si O O O O O O O O O Si O O O Si O Si O Si O O O Si O Hf Hf Hf O O O O O O O O O O O O Hf Hf Hf O O Hf Hf Hf O Hf Hf O Hf Hf O O O O O Hf O O O Hf Hf O Hf O O O Hf O Hf O O O O O O O O Hf O O O O O O Hf Hf Hf O Hf O O O O Dy Dy O Y Dy O Y O O O O Dy O O O O Y Y O O", "tags": "11100010111010010101100000010100011110001100100101010010101101101001010122221122211221111112112221212121112211112111221221111222221221212221112211111111111111111111", "positions_angstrom": [[0.171, 8.567, 13.702], [8.952, 5.25, 9.739], [4.185, 10.48, 10.412], [1.648, 9.165, 5.489], [3.771, 7.743, 5.111], [7.476, 1.032, 5.752], [1.403, 8.795, 16.435], [8.667, 5.42, 8.165], [2.602, 7.691, 10.875], [3.883, 0.696, 15.057], [5.905, 2.712, 11.881], [5.131, 8.196, 5.898], [10.538, 9.696, 12.551], [7.151, 5.95, 8.045], [3.136, 3.356, 7.054], [6.93, 7.503, 11.989], [9.757, 3.975, 6.143], [7.65, 0.062, 14.01], [4.71, 3.02, 7.026], [1.608, 2.059, 14.369], [1.748, 4.32, 9.292], [0.182, 9.459, 6.105], [2.316, 7.725, 5.807], [6.136, 0.165, 7.774], [9.752, 8.157, 5.768], [8.655, 4.036, 7.331], [6.038, 0.501, 6.214], [10.422, 0.271, 10.068], [9.465, 2.635, 5.338], [2.154, 4.516, 10.841], [4.958, 1.707, 6.088], [1.26, 6.576, 5.388], [10.224, 6.617, 5.953], [3.011, 1.424, 13.899], [6.452, 3.689, 14.791], [4.632, 3.668, 12.212], [1.207, 7.42, 13.449], [5.891, 5.716, 7.056], [1.317, 1.88, 8.356], [0.708, 3.971, 6.86], [3.998, 10.002, 11.894], [6.049, 5.228, 15.191], [0.189, 0.71, 8.515], [9.818, 6.382, 7.524], [6.966, 8.839, 15.739], [0.458, 9.828, 7.681], [9.933, 0.17, 5.389], [5.439, 10.162, 12.697], [9.016, 1.282, 6.105], [2.321, 6.128, 11.293], [6.062, 6.858, 5.882], [9.324, 8.328, 10.707], [9.345, 1.273, 7.726], [4.539, 5.926, 7.948], [3.444, 8.423, 12.085], [2.402, 7.455, 7.417], [9.51, 5.342, 13.526], [9.585, 5.311, 5.214], [10.492, 9.368, 10.908], [3.559, 3.737, 11.009], [4.741, 8.423, 7.469], [8.942, 0.245, 16.426], [8.858, 6.37, 14.619], [5.104, 2.772, 8.571], [7.646, 10.309, 15.629], [5.697, 9.625, 5.392], [1.774, 3.389, 7.925], [3.712, 7.611, 9.76], [5.662, 4.224, 6.456], [4.919, 8.062, 14.242], [3.788, 7.325, 8.224], [3.963, 2.677, 13.434], [4.529, 4.773, 23.227], [8.029, 10.026, 23.246], [6.279, 2.109, 22.131], [8.029, 0.994, 21.853], [1.735, 10.195, 17.212], [8.07, 7.219, 18.298], [6.281, 8.731, 23.615], [4.53, 3.52, 21.643], [8.033, 8.775, 21.66], [9.135, 7.891, 13.995], [6.736, 10.053, 19.136], [6.277, 5.921, 23.66], [6.276, 0.675, 23.667], [6.527, 4.81, 19.587], [6.246, 2.269, 20.013], [0.682, 4.045, 13.948], [4.413, 8.854, 19.511], [6.644, 8.594, 13.479], [2.793, 7.729, 19.922], [4.529, 0.993, 21.845], [9.92, 6.139, 18.272], [0.751, 3.587, 19.414], [4.528, 10.028, 23.242], [1.029, 0.994, 21.846], [1.029, 4.775, 23.233], [6.134, 6.361, 18.339], [4.531, 8.773, 21.659], [6.172, 1.18, 18.166], [8.028, 4.773, 23.231], [2.58, 10.309, 19.811], [2.779, 0.677, 23.663], [9.812, 9.96, 19.295], [7.588, 2.522, 17.863], [4.284, 5.254, 18.477], [2.781, 7.363, 22.14], [9.776, 3.481, 23.606], [1.15, 3.999, 12.016], [1.208, 2.263, 17.812], [4.718, 3.695, 19.573], [0.995, 8.966, 19.558], [9.782, 8.734, 23.616], [8.224, 8.815, 19.558], [9.704, 4.986, 20.022], [9.88, 2.955, 15.062], [8.03, 6.249, 21.847], [9.778, 2.112, 22.135], [4.766, 5.111, 12.883], [9.78, 7.364, 22.141], [2.781, 5.922, 23.66], [9.474, 4.132, 17.924], [9.999, 7.529, 19.992], [7.197, 6.255, 14.478], [2.747, 2.678, 19.925], [2.78, 3.482, 23.598], [1.024, 3.521, 21.649], [9.78, 0.677, 23.667], [2.779, 2.11, 22.129], [8.028, 3.522, 21.646], [4.735, 7.767, 17.796], [9.779, 5.922, 23.661], [1.031, 6.246, 21.847], [6.699, 5.276, 16.74], [1.029, 8.772, 21.659], [8.209, 3.563, 19.546], [1.029, 10.028, 23.242], [6.28, 7.364, 22.139], [6.278, 3.479, 23.6], [2.82, 1.19, 18.4], [6.12, 7.645, 20.03], [9.759, 2.32, 20.033], [4.53, 6.246, 21.842], [2.779, 8.734, 23.613], [5.779, 1.13, 9.557], [2.866, 5.952, 16.943], [0.521, 9.34, 15.16], [6.007, 1.649, 13.829], [3.354, 6.615, 13.682], [1.308, 5.25, 18.36], [8.267, 3.706, 16.196], [1.377, 8.616, 10.495], [9.401, 6.008, 16.089], [0.728, 7.871, 17.619], [1.922, 5.115, 14.986], [8.684, 6.458, 11.396], [2.854, 0.384, 12.674], [6.373, 0.768, 16.14], [4.491, 2.398, 18.038], [4.548, 5.713, 15.476], [4.689, 9.268, 16.014], [0.3, 1.215, 16.017], [2.706, 7.999, 15.927], [4.424, 10.367, 18.052]]}, "notes_on_the_results": {"known_limit": "Where our DFT code holds a lanthanide's 4f shell in the core, it uses pslibrary's PAW files with an added f projector. That projector was set by agreement with VASP, so a repeat in VASP isn't wholly independent. "}, "run_times": ["melt and quench of 2 cells with the learned potential PET-MAD, 64 runs (164 atoms): 2,441 to 5,552 s each on 4 vCPUs (AMD EPYC, Intel Xeon).", "r²SCAN relaxation in our DFT code, 128 runs (164 atoms): 108 to 2,228 s each on 16 vCPUs (AMD EPYC, Intel Xeon).", "HSE06 single point in our DFT code, 4 runs (164 atoms): 458 to 1,429 s each on 16 vCPUs (AMD EPYC, Intel Xeon)."]}